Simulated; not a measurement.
{"formula": "NaMnGe2O6", "space_group": "C2/c", "property": "band gap and magnetic moments under pressure", "method": {"name": "r²SCAN+U (U = 1.7 eV on Mn), from cells of slightly less and more volume with the shape and atoms relaxed, at 0 K", "program": "dft", "known_error": "In our tests of r²SCAN on nine mostly stiff crystals without moments, the gap's dE/d ln V was on average 1.0 eV from the measured one and its dE/dP 7 meV per GPa, though a soft crystal's error per GPa can be many times that, and those tests say nothing of a magnet's slopes."}, "notes": ["The remaining notes are on the crystal's structure and ground state.", "In our tests on oxides, the gap in r²SCAN with a U missed measured ones by 0.5 eV on average, and was about as often too wide as too narrow.", "r²SCAN+U can choose the wrong magnetic order, or give one to a crystal that really has none."], "structure": {"cell": {"a": 9.854, "b": 8.716, "c": 5.597, "beta": 104.77}, "sites": [["Na", "4e", 0, 0.1967, 0.25], ["Mn", "4e", 0, 0.588, 0.25], ["Ge", "8f", 0.2083, 0.0932, 0.7564], ["O", "8f", 0.1092, 0.419, 0.1535], ["O", "8f", 0.1353, 0.0148, 0.9856], ["O", "8f", 0.1379, 0.2743, 0.6847]], "relaxed_in": "r²SCAN+U (U = 1.7 eV on Mn)", "starting_structure": "a calculated one from the Materials Project"}, "values": {"gap_slope_with_pressure_meV_per_GPa": 44.0, "gap_slope_with_log_volume_eV": -3.88, "least_direct_gap_slope_with_log_volume_eV": -3.88, "log_moment_slope_with_log_volume": 0.11, "hydrostatic_bulk_modulus_GPa": 88.2}, "ground_state": {"method": "r²SCAN+U", "program": "dft", "energy_above_hull_meV_per_atom": 3, "band_gap_eV": 1.18, "magnetic_order": "ferromagnetic"}, "notes_on_the_results": {"notes": ["With 2% less and more volume (steps of 0.02 in ln V), and the shape and atoms relaxed, in the same magnetic order, the pressure changes by +1.76 and −1.77 GPa, which is a bulk modulus of 88.2 GPa. Each 1% of volume changes a by 0.26%, b by 0.41% and c by 0.50%, and the angles too.", "The r²SCAN+U gap changes by +78 meV when squeezed and by −78 meV when stretched, so dE/d ln V is −3.88 eV and dE/dP is 44.0 meV per GPa.", "The gap stays direct, so the least direct gap has nearly the same slope.", "The integral of the spin density's size, which is 0.42 μB per atom, changes by −0.20% when squeezed and by +0.22% when stretched, so d ln m/d ln V is 0.11. The net moment doesn't change."]}, "run_times": {"this_property": ["r²SCAN+U relaxation in a fixed cell, 9 runs (20 atoms, 180 k-points, spin-polarised): from 25 s (1 step) to 68 s (5 steps) on 16 vCPUs (AMD EPYC), summing to 7.5 min.", "r²SCAN+U single point with band energies, 3 runs (20 atoms, 180 k-points, spin-polarised): from 24 s to 27 s (both of those: bands at 58 k-points) on 16 vCPUs (AMD EPYC), summing to 77 s.", "Together these used 2.3 vCPU-hours."]}}